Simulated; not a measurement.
{"formula": "ZnC2S2O6F6", "space_group": "R-3", "property": "Bader charges", "method": {"name": "r²SCAN+rVV10, with Bader's analysis of the density", "program": "our DFT code", "known_error": "In our tests on over 100 crystals, our DFT code's and VASP's mean charges of an element differed by 0.01 e in the median, and by about 0.3 e at most, in perchlorates, where our DFT code's match a calculation with all the electrons."}, "notes": ["A Bader charge is not an oxidation state: in a salt it's usually smaller, and in an alloy it also counts how the atoms share the space.", "Our own script averages the atoms' charges, and gives any maximum of the density on a bond between two like atoms of a non-metal or metalloid to those atoms.", "The remaining notes are on the crystal's structure and ground state.", "The gap in r²SCAN+rVV10 is typically 20 to 30% too narrow, by our tests."], "structure": {"cell": {"a": 4.868, "c": 30.664}, "sites": [["Zn", "3a", 0, 0, 0], ["C", "6c", 0, 0, 0.2212], ["S", "6c", 0, 0, 0.2814], ["O", "18f", 0.0311, 0.39, 0.3738], ["F", "18f", 0.0212, 0.2675, 0.2068]], "relaxed_in": "r²SCAN+rVV10", "starting_structure": "a calculated one from the Materials Cloud three-dimensional crystals database, as copied in the data set Massive Atomic Diversity"}, "values": {"mean_charges_e": {"Zn": 1.51, "C": 1.9, "S": 3.45, "O": -1.38, "F": -0.66}, "mean_basin_volumes_Å3": {"Zn": 8.4, "C": 3.2, "S": 4.8, "O": 15.1, "F": 15.4}}, "ground_state": {"method": "r²SCAN+rVV10", "program": "our DFT code", "energy_above_hull_meV_per_atom": 127, "magnetic_order": "none"}, "run_times": {"this_property": ["Our DFT code, r²SCAN+rVV10 single point with Bader charges (17 atoms, 242 k-points): 12 s on 16 vCPUs (AMD EPYC)."]}}